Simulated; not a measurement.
{"formula": "Ag2HgSnTe2Se2", "space_group": "C2", "property": "relaxed structure and formation energy", "method": {"name": "r²SCAN+rVV10", "program": "dft", "known_error": "On compounds with a large volume per atom in our tests, it missed measured formation enthalpies by 0.06 eV per atom and volumes by 1.7% on average. Its competing phases and elements may have used any of our builds. Put on one zero, their energies agreed within 0.13 meV per atom in nine of ten, but about one magnetic run in fifty ended in another state."}, "notes": ["The hull is built from a list of measured and predicted phases of these elements, in the same method. Most of those were relaxed by a learned potential and then loosely by DFT, which in a few left the potential's cell as it was.", "In our tests the cohesive energies of 22 transition metals missed by 0.4 eV per atom on average, and a compound carries its elements' errors in proportion.", "Our list of phases has no other structure of this formula, so none was compared.", "r²SCAN+rVV10 puts Cu's and Ag's filled d levels too high, so such a compound's gap is typically 0.6 to 1.1 eV too narrow, and can close.", "With spin–orbit coupling a gap in r²SCAN+rVV10 is usually too narrow, so it needn't be nearer the real one than the gap without."], "caution": "Some of these results are doubtful; see the notes after them.", "structure": {"cell": {"a": 13.912, "b": 6.209, "c": 6.188, "beta": 115.49}, "sites": [["Ag", "4c", 0.248, 0, 0.2865], ["Hg", "2a", 0, 0.5561, 0], ["Sn", "2b", 0, 0.0571, 0.5], ["Te", "4c", 0.1367, 0.7865, 0.861], ["Se", "4c", 0.1193, 0.2726, 0.3583]], "relaxed_in": "r²SCAN+rVV10", "before_relaxation": {"source": "a calculated one from the Open Quantum Materials Database", "space_group": "C2", "cell": {"a": 14.047, "b": 6.35, "c": 6.345, "beta": 116.08}, "sites": [["Ag", "4c", 0.2496, 0, 0.2716], ["Hg", "2a", 0, 0.491, 0], ["Sn", "2b", 0, 0.0212, 0.5], ["Te", "4c", 0.132, 0.7605, 0.875], ["Se", "4c", 0.1252, 0.2468, 0.3825]]}}, "values": {"formation_energy_eV_per_atom": -0.198, "energy_above_hull_meV_per_atom": 39, "cohesive_energy_eV_per_atom": 2.82, "band_gap_eV": 0.12, "gap_is_direct": true, "least_direct_gap_eV": 0.12, "density_g_per_cm3": 6.53, "volume_Å3_per_atom": 30.16, "magnetic_order": "none", "formation_energy_with_spin_orbit_eV_per_atom": -0.198, "band_gap_with_spin_orbit_eV": 0.0, "states_at_fermi_level_with_spin_orbit_per_eV_per_atom": 0.006, "dimensions_of_bonding": 3, "is_polar": true, "nearest_neighbours_Å": {"Sn–Se": 2.56, "Ag–Se": 2.6, "Ag–Te": 2.75, "Hg–Se": 2.76}, "neighbours": {"Ag": "2 Se at 2.60 and 2.64 Å and 2 Te at 2.75 and 2.80 Å [AgSe₂Te₂, with angles of 99 to 120°]", "Hg": "2 Se at 2.76 Å and 2 Te at 2.79 Å [HgSe₂Te₂ tetrahedron, angles 101 to 118°]", "Sn": "2 Se at 2.56 Å and 2 Te at 2.79 Å [SnSe₂Te₂ tetrahedron, angles 106 to 117°]", "Te": "2 Ag at 2.75 and 2.80 Å, 1 Sn at 2.79 Å and 1 Hg at 2.79 Å", "Se": "1 Sn at 2.56 Å, 2 Ag at 2.60 and 2.64 Å and 1 Hg at 2.76 Å"}, "lowest_mixture_of_other_formulas": [{"formula": "Ag2Te", "space_group": "P2_1/c", "share_of_atoms": 0.375, "formation_energy_eV_per_atom": -0.081, "structure_is_from": "the Materials Project"}, {"formula": "SnSe2", "space_group": "P-3m1", "share_of_atoms": 0.375, "formation_energy_eV_per_atom": -0.443, "structure_is_from": "the Materials Project"}, {"formula": "HgTe", "space_group": "F-43m", "share_of_atoms": 0.25, "formation_energy_eV_per_atom": -0.161, "structure_is_from": "the Materials Project"}], "energy_above_that_mixture_meV_per_atom": 39}, "notes_on_the_results": {"notes": ["DFT reaches this structure both by itself and after a learned potential has taken the relaxation's first steps. No distortion of lower symmetry was looked for, except any that an order of spins or orbitals brings, so the crystal may be unstable against one.", "The values with spin–orbit coupling rest on a further run, with no atom moved. All the others leave it out. The states at the Fermi level that it has with the coupling are averaged over about 0.1 eV, and the mesh of k-points doesn't resolve so few.", "With a gap as narrow as this crystal's, r²SCAN+rVV10 can put the wrong valley lowest, as it does in Ge.", "The crystal's relaxation moved far from the starting structure.", "Through its 2 Te and 2 Se, Ag shares corners with 4 Ag (Ag–Se/Te–Ag 102 to 117°), 4 Hg and 4 Sn. Through its 2 Te and 2 Se, Hg shares corners with 8 Ag and 4 Sn. Through its 2 Te and 2 Se, Sn shares corners with 8 Ag and 4 Hg.", "The formation energy is relative to fcc Ag, solid Hg, grey Sn, trigonal Te and trigonal Se.", "No moments survive from a start with parallel spins.", "The band gap is direct, at Γ.", "With spin–orbit coupling any gap is at most 0.04 eV."]}, "run_times": {"relaxation_and_ground_state": ["The learned potential PET-MAD, first guess at the structure, which DFT may not use (8 atoms): 12 s on 4 vCPUs (AMD EPYC).", "r²SCAN+rVV10 single point, 8 runs (8 atoms): from 11 s (48 k-points, light settings) to 29 s (144 k-points) on 4 vCPUs (AMD EPYC), summing to 2.7 min.", "r²SCAN+rVV10 relaxation, 2 runs (8 atoms, 7 steps): 15 s (60 k-points) and 23 s (147 k-points) on 16 vCPUs (AMD EPYC).", "r²SCAN+rVV10 single point with band energies (8 atoms, 96 k-points, bands at 141 k-points): 19 s on 16 vCPUs (AMD EPYC).", "r²SCAN+rVV10 single point with band energies, 2 runs (8 atoms, 96 k-points, bands at 5 k-points): 18 to 19 s each on 4 vCPUs (AMD EPYC).", "r²SCAN+rVV10+SOC single point with band energies, 2 runs (8 atoms, 48 k-points): 14 s (bands at 11 k-points) and 32 s (with a search for the band edges over many further k-points) on 16 vCPUs (AMD EPYC).", "r²SCAN+rVV10+SOC single point with density of states (8 atoms, 75 k-points, 600-point k-mesh for the density of states): 2.3 min on 16 vCPUs (AMD EPYC).", "Together these used 78 vCPU-minutes."]}}